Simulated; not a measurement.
{"formula": "CaLaCoNbO6", "space_group": "Pc", "property": "relaxed structure and formation energy", "method": {"name": "r²SCAN+U (U = 2.3 eV on Co)", "program": "dft", "known_error": "On oxides and halides with a U in our tests, it missed measured formation enthalpies by 0.03 eV per atom and volumes by 1% on average. Its competing phases and elements may have used any of our builds. Put on one zero, their energies agreed within 0.13 meV per atom in nine of ten, but about one magnetic run in fifty ended in another state."}, "notes": ["A learned potential took the relaxation's first steps, and DFT finished it. No distortion of lower symmetry was looked for, except any that an order of spins or orbitals brings, so the crystal may be unstable against one.", "The hull is built from a list of measured and predicted phases of these elements, in the same method. Most of those were relaxed by a learned potential and then loosely by DFT, which in a few left the potential's cell as it was.", "The energies of the metals with a U, and of O₂, F₂ and Cl₂, each have a shift that is fitted to measured formation enthalpies.", "A label such as O1 counts that element's sites, in the structure's order.", "Our list of phases has no other structure of this formula, so none was compared.", "The relaxed crystal is itself among the listed phases, one from the Materials Project.", "Its gap is called direct or indirect in the zone of the magnetic cell, which is twice as large as the crystal's primitive cell and folds its bands.", "In our tests on oxides, the gap in r²SCAN with a U missed measured ones by 0.5 eV on average, and was about as often too wide as too narrow.", "r²SCAN+U can choose the wrong magnetic order, or give one to a crystal that really has none."], "caution": "Some of these results are doubtful; see the notes after them.", "values": {"formation_energy_eV_per_atom": -3.046, "energy_above_hull_meV_per_atom": 0, "band_gap_eV": 3.04, "gap_is_direct": false, "least_direct_gap_eV": 3.12, "density_g_per_cm3": 5.71, "volume_Å3_per_atom": 12.41, "magnetic_order": "antiferromagnetic", "kind_of_order_is_decided_in_this_method": true, "net_moment_μB_per_formula_unit": 0.0, "dimensions_of_bonding": 3, "is_polar": true, "nearest_neighbours_Å": {"Nb–O": 1.98, "Co–O": 2.09, "Ca–O": 2.35, "La–O": 2.38}, "neighbours": {"Ca": "8 O at 2.35 to 2.81 Å [1 more O at 3.26 Å]", "La": "8 O at 2.38 to 2.82 Å [2 more O at 3.23 to 3.31 Å]", "Co": "6 O at 2.09 to 2.13 Å [CoO₆ octahedron, angles 87 to 93°]", "Nb": "6 O (2 at 1.98, 3 at 1.99 and 1 at 2.00 Å) [NbO₆ octahedron]", "O1 and O3": "1 Nb at 1.98 to 1.99 Å, 1 Co at 2.09 to 2.11 Å (Nb–O–Co 151 to 152°), 1 La at 2.41 to 2.43 Å and 2 Ca at 2.59 to 2.81 Å", "O2 and O6": "1 Nb at 1.99 to 2.00 Å, 1 Co at 2.12 to 2.13 Å (Nb–O–Co 148 to 151°), 1 Ca at 2.39 to 2.40 Å and 2 La at 2.64 to 2.82 Å", "O4 and O5": "1 Nb at 1.98 to 1.99 Å, 1 Co at 2.10 to 2.11 Å, 1 Ca at 2.35 to 2.42 Å and 1 La at 2.38 to 2.50 Å"}, "shortest_distances_of_other_pairs_Å": {"Ca–Co": 3.21, "Ca–Nb": 3.22, "La–Co": 3.23, "La–Nb": 3.26, "Ca–La": 3.85, "Co–Nb": 3.93}, "lowest_mixture_of_other_formulas": [{"formula": "Ca3CoNb2O9", "space_group": "P2_1/c", "share_of_atoms": 0.5, "formation_energy_eV_per_atom": -3.059, "structure_is_from": "the Materials Project"}, {"formula": "La3NbO7", "space_group": "Pnma", "share_of_atoms": 0.367, "formation_energy_eV_per_atom": -3.672, "structure_is_from": "the Materials Project"}, {"formula": "CoO", "space_group": "P6_3mc", "share_of_atoms": 0.133, "formation_energy_eV_per_atom": -1.233, "structure_is_from": "the Materials Project"}], "energy_above_that_mixture_meV_per_atom": -6}, "structure": {"cell": {"a": 5.535, "b": 5.682, "c": 9.631, "beta": 124.93}, "sites": [["Ca", "2a", 0, 0.1965, 0], ["La", "2a", 0.4733, 0.2961, 0.4967], ["Co", "2a", 0.2339, 0.2513, 0.7484], ["Nb", "2a", 0.7329, 0.2464, 0.2465], ["O", "2a", 0.0649, 0.0468, 0.2926], ["O", "2a", 0.3978, 0.4435, 0.2018], ["O", "2a", 0.4852, 0.0361, 0.6982], ["O", "2a", 0.5884, 0.2768, 0.0056], ["O", "2a", 0.8895, 0.2168, 0.4907], ["O", "2a", 0.9784, 0.4652, 0.8007]], "relaxed_in": "r²SCAN+U (U = 2.3 eV on Co)", "before_relaxation": {"source": "a calculated one from the Materials Project", "space_group": "Pc", "cell": {"a": 5.568, "b": 5.745, "c": 9.707, "beta": 124.68}, "sites": [["Ca", "2a", 0, 0.1954, 0], ["La", "2a", 0.4683, 0.3022, 0.4949], ["Co", "2a", 0.2323, 0.2509, 0.7476], ["Nb", "2a", 0.7314, 0.2448, 0.2459], ["O", "2a", 0.0709, 0.0486, 0.2945], ["O", "2a", 0.3923, 0.4429, 0.2001], ["O", "2a", 0.4831, 0.0397, 0.6943], ["O", "2a", 0.589, 0.2804, 0.0042], ["O", "2a", 0.8825, 0.2141, 0.4907], ["O", "2a", 0.9786, 0.4642, 0.8019]]}}, "notes_on_the_results": {"notes": ["Through its 8 O, Ca shares faces with 1 Co and 1 Nb, edges with 4 La, 2 Co and 2 Nb, and corners with 4 Ca, 2 La, 1 Co and 1 Nb. Through its 8 O, La shares faces with 1 Co and 1 Nb, edges with 4 Ca, 2 Co and 2 Nb, and corners with 2 Ca, 4 La, 1 Co and 1 Nb. Through its 6 O, Co shares faces with 1 Ca and 1 La, edges with 2 Ca and 2 La, and corners with 1 Ca, 1 La and 6 Nb. Through its 6 O, Nb shares faces with 1 Ca and 1 La, edges with 2 Ca and 2 La, and corners with 1 Ca, 1 La and 6 Co.", "The formation energy is relative to fcc Ca, double hcp La, Co's fitted energy, bcc Nb and O₂'s fitted energy.", "The CoO in the mixture lies 4 meV per atom below its usual form, which is in space group Fm-3m (COD 1533087).", "Occupations of the d shells' natural orbitals, out of 1 for each spin, with U = 2.3 eV on Co: Co, majority 1.00 × 2, 0.99 × 3 and minority 0.99, 0.98, 0.12 × 2, 0.04.", "The electrons with a U may settle in several states, and this is the lowest that a search found in this cell."]}, "run_times": {"relaxation_and_ground_state": ["The learned potential PET-OMat, first guess at the structure, which DFT may not use (20 atoms): 11 s on 4 vCPUs (AMD EPYC).", "r²SCAN+U single point, 6 runs (20 atoms): from 15 s (36 k-points, light settings) to 52 s (36 k-points, spin-polarised) on 4 vCPUs (AMD EPYC), summing to 3.4 min.", "r²SCAN+U single point, 16 runs (spin-polarised): from 13 s (20 atoms, 36 k-points, light settings) to 57 s (40 atoms, 80 k-points) on 16 vCPUs (AMD EPYC), summing to 6.7 min.", "r²SCAN+U search for the lowest filling of the orbitals, 2 runs (spin-polarised, light settings): 59 s (40 atoms, 9 k-points) and 7.1 min (20 atoms, 12 k-points) on 4 vCPUs (AMD EPYC).", "r²SCAN+U relaxation (20 atoms, 36 k-points, spin-polarised, 6 steps): 27 s on 16 vCPUs (AMD EPYC).", "r²SCAN+U single point with band energies, 4 runs (40 atoms, 80 k-points, spin-polarised): from 63 s (bands at 10 k-points) to 1.8 min (bands at 63 k-points) on 16 vCPUs (AMD EPYC), summing to 5.6 min.", "Together these used 4.2 vCPU-hours."]}}